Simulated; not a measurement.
{"formula": "Sr2MnPaS6", "space_group": "P2_1/c", "property": "plasma frequency and Fermi velocity", "method": {"name": "r²SCAN", "program": "The DFT code and BoltzTraP2 26.3.1", "known_error": "In our tests on 28 metals, its plasma frequencies missed the measured ones by 13% in the median and were mostly too high, most of all in the magnets Fe and FeSn, at 1.7 and 2.6 times the measured."}, "notes": ["BoltzTraP2 interpolated the bands from 342 irreducible k-points. The sums over the Fermi surface are at 300 K, without spin–orbit coupling. The plasma frequency is Drude's, unscreened. All electrons are taken to have one mean free path λ, which isn't calculated. Correlations that make electrons heavier are left out.", "In reality an actinide's 5f bands are much changed by spin–orbit coupling and by correlation, which are left out, so these figures are only a rough guide wherever those bands reach the Fermi level.", "These are the figures of the magnetic order that is given, and can change much with that order.", "The remaining notes are on the crystal's structure and ground state.", "Few compounds of Pa have been made, so a missing competing phase is likelier than usual.", "r²SCAN can give a metal moments that are too large, or that the real one lacks, and can choose the wrong order."], "caution": "Some of these results are doubtful; see the notes after them.", "values": {"plasma_frequency_eV": 0.26, "rms_fermi_velocity_1e5_m_per_s": 1.17, "resistivity_times_mean_free_path_1e-16_ohm_m2": 955, "lowest_plasma_frequency_eV": 0.23, "highest_plasma_frequency_eV": 0.29, "resistivity_times_mean_free_path_along_best_axis_1e-16_ohm_m2": 796, "resistivity_times_mean_free_path_along_worst_axis_1e-16_ohm_m2": null, "spin_polarisation_of_current_percent": 100}, "structure": {"cell": {"a": 6.779, "b": 7.25, "c": 11.756, "beta": 124.81}, "sites": [["Sr", "4e", 0.2249, 0.0803, 0.7488], ["Mn", "2a", 0, 0, 0], ["Pa", "2d", 0.5, 0, 0.5], ["S", "4e", 0.1423, 0.1962, 0.4499], ["S", "4e", 0.2494, 0.6888, 0.4548], ["S", "4e", 0.3296, 0.0182, 0.2354]], "relaxed_in": "r²SCAN", "starting_structure": "a calculated one from the Alexandria database"}, "ground_state": {"method": "r²SCAN", "program": "dft", "energy_above_hull_meV_per_atom": 13, "magnetic_order": "ferromagnetic", "kind_of_order_is_decided_in_this_method": false}, "notes_on_the_results": {"notes": ["The plasma frequency is 0.29 eV at 16° from the normal to the bc plane, 0.25 at 16° from c and 0.23 along b, with a root mean square of 0.26.", "The resistivity times λ is 796 × 10⁻¹⁶ Ω m² at 7° from the normal to the bc plane and 1100 across that direction, with a harmonic mean of 955. A product of over 999 isn't given as a value, since it is only rough, and the k-mesh's noise can make it far too low.", "The mean plasma frequency is 0.26 eV for the majority spin and 0.00 eV for the minority spin, which add in squares. In these sums the two spins have 0.04 and 0.00 states per eV and atom. With one relaxation time, the current's spin polarisation is 100%, in favour of the majority spin.", "In this method it has few carriers, whose number rests on a slight overlap of the bands, so these figures are only rough.", "The remaining notes are on the crystal's structure and ground state.", "The magnetic order is undecided, since the lowest states are too close to rank with confidence.", "The ground state's bands, in r²SCAN, touch or overlap only slightly, and that functional can close a real gap."]}, "run_times": {"this_property": ["r²SCAN single point with band energies, 5 runs (20 atoms, 192 k-points, spin-polarised): from 43 s (bands at 342 k-points) to 2.0 min (bands at 320 k-points) on 16 vCPUs, summing to 6.0 min.", "BoltzTraP2, band interpolation and Boltzmann transport, 3 runs (20 atoms, 4 bands): from 3 s (54 irreducible k-points) to 4 s (342 irreducible k-points) on 4 vCPUs (AMD EPYC), summing to 10 s.", "Together these used 97 vCPU-minutes."]}}